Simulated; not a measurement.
{"formula": "ScAu5Zn6", "space_group": "Immm", "property": "relaxed structure and formation energy", "method": {"name": "r²SCAN", "program": "our DFT code", "known_error": "On alloys and other crystals with few anions or none in our tests, it missed measured formation enthalpies by 0.05 eV per atom and volumes by 1.5% on average. Its competing phases and elements may have used any of our builds. Put on one zero, their energies agreed within 0.13 meV per atom in nine of ten, but about one magnetic run in fifty ended in another state."}, "notes": ["A learned potential took the relaxation's first steps, and DFT finished it. No distortion of lower symmetry was looked for, except any that an order of spins or orbitals brings, so the crystal may be unstable against one.", "The values with spin–orbit coupling rest on a further run, with no atom moved. All the others leave it out. In our tests on six compounds, our DFT code and VASP differed by 0.01 eV per atom on average in the coupling's effect on the formation energy.", "The hull is built from a list of measured and predicted phases of these elements, in the same method. Most of those were relaxed by a learned potential and then loosely by DFT, which in a few left the potential's cell as it was.", "In our tests the cohesive energies of 22 transition metals missed by 0.4 eV per atom on average, and a compound carries its elements' errors in proportion.", "The states at the Fermi level are averaged over about 0.1 eV.", "A label such as Au1 counts that element's sites, in the structure's order.", "The formation energy is relative to hcp Sc (ferromagnetic in r²SCAN, unlike the real metal; the moments lower that metal by about 40 meV per Sc atom), fcc Au and hcp Zn.", "Our list of phases has no other structure of this formula, so none was compared."], "values": {"formation_energy_eV_per_atom": -0.3, "energy_above_hull_meV_per_atom": 66, "cohesive_energy_eV_per_atom": 2.8, "band_gap_eV": 0.0, "states_at_fermi_level_per_eV_per_atom": 0.28, "unenhanced_sommerfeld_coefficient_mJ_per_K2_per_mol_of_atoms": 0.67, "density_g_per_cm3": 12.23, "volume_Å3_per_atom": 16.09, "magnetic_order": "none", "formation_energy_with_spin_orbit_eV_per_atom": -0.312, "band_gap_with_spin_orbit_eV": 0.0, "states_at_fermi_level_with_spin_orbit_per_eV_per_atom": 0.28, "dimensions_of_bonding": 3, "is_polar": false, "nearest_neighbours_Å": {"Au–Zn": 2.65, "Sc–Au": 2.82}, "neighbours": {"Sc": "4 Au at 2.82 Å and 8 Zn (4 at 2.91 and 4 at 2.96 Å) [cuboctahedron]", "Au1": "8 Zn (4 at 2.66 and 4 at 2.68 Å) [cube]", "Au2": "8 Zn (2 at 2.65, 4 at 2.70 and 2 at 2.83 Å) and 2 Au at 2.95 Å", "Au3": "8 Zn (2 at 2.74, 2 at 2.77 and 4 at 2.96 Å), 2 Sc at 2.82 Å and 2 Au at 2.95 Å [cuboctahedron]", "Zn1": "6 Au (2 at 2.68, 2 at 2.74 and 2 at 2.83 Å), 2 Sc at 2.96 Å and 5 Zn (4 at 3.02 and 1 at 3.18 Å)", "Zn2": "7 Au at 2.65 to 2.96 Å, 1 Sc at 2.91 Å and 4 Zn (2 at 2.94 and 2 at 3.02 Å)"}, "lowest_mixture_of_other_formulas": [{"formula": "Au2Zn3", "space_group": "Cmcm", "share_of_atoms": 0.417, "formation_energy_eV_per_atom": -0.211, "structure_is_from": "Alexandria"}, {"formula": "AuZn3", "space_group": "Pm-3n", "share_of_atoms": 0.333, "formation_energy_eV_per_atom": -0.18, "structure_is_from": "the Materials Project"}, {"formula": "ScAu2", "space_group": "I4/mmm", "share_of_atoms": 0.25, "formation_energy_eV_per_atom": -0.874, "structure_is_from": "the Materials Project"}], "energy_above_that_mixture_meV_per_atom": 66}, "structure": {"cell": {"a": 4.308, "b": 7.252, "c": 12.363}, "sites": [["Sc", "2a", 0, 0, 0], ["Au", "2d", 0.5, 0, 0.5], ["Au", "4i", 0, 0, 0.3105], ["Au", "4j", 0.5, 0, 0.1478], ["Zn", "4h", 0, 0.2191, 0.5], ["Zn", "8l", 0, 0.2772, 0.1707]], "relaxed_in": "r²SCAN", "before_relaxation": {"source": "a calculated one from the Alexandria database", "space_group": "Immm", "cell": {"a": 4.384, "b": 7.261, "c": 12.593}, "sites": [["Sc", "2a", 0, 0, 0], ["Au", "2d", 0.5, 0, 0.5], ["Au", "4i", 0, 0, 0.3103], ["Au", "4j", 0.5, 0, 0.1473], ["Zn", "4h", 0, 0.2188, 0.5], ["Zn", "8l", 0, 0.2772, 0.1702]]}}, "notes_on_the_results": {"notes": ["No lower state came from starting with parallel or opposed spins."]}, "run_times": {"relaxation_and_ground_state": ["The learned potential PET-MAD, first guess at the structure, which DFT may not use (12 atoms): 17 s on 4 vCPUs (AMD EPYC).", "Our DFT code, r²SCAN single point, 7 runs (12 atoms): from 14 s (256 k-points, light settings) to 34 s (192 k-points, spin-polarised, light settings) on 4 vCPUs, summing to 2.5 min.", "Our DFT code, r²SCAN single point, 5 runs: from 8 s (12 atoms, 480 k-points) to 25 s (24 atoms, 128 k-points, spin-polarised, light settings) on 16 vCPUs (AMD EPYC), summing to 85 s.", "Our DFT code, r²SCAN relaxation, 2 runs (12 atoms): 19 s (192 k-points, 6 steps) and 34 s (480 k-points, 5 steps) on 16 vCPUs (Intel Xeon).", "Our DFT code, r²SCAN single point with band energies (12 atoms, 240 k-points, bands at 193 k-points): 32 s on 16 vCPUs (Intel Xeon).", "Our DFT code, r²SCAN single point with density of states (12 atoms, 135 k-points, 1,080-point k-mesh for the density of states): 10 s on 16 vCPUs (AMD EPYC).", "Our DFT code, r²SCAN+SOC single point with density of states (12 atoms, 135 k-points, 1,080-point k-mesh for the density of states): 59 s on 16 vCPUs (Intel Xeon).", "Together these used 75 vCPU-minutes."]}}